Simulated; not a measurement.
{"material": "amorphous SiO₂/largely crystalline HfO₂ with an oxide layer of 50% Tb and 50% Ti", "family": "dipole layers between amorphous silica and largely crystalline hafnia", "design": {"dopant": "Tb", "codopant": "Ti", "share": 50}, "added_cations_1e14_per_cm2": {"Tb": 3.63, "Ti": 3.63}, "method": "Learned potentials made this structure. NEP89 quenched the two films, and PET-MAD relaxed them, and then, with every mass set to 25 u, melted the middle of the stack at 5000 K, held it at 3200 K for 4.5 ps, cooled it to 1400 K in 9 ps and then to 100 K, and relaxed it. r²SCAN in our DFT code at 500 eV (PAW, Γ point, dipole correction) then relaxed it for up to 12 steps, towards 0.12 eV/Å. Atoms tagged 0 stayed where the potentials put them, and those tagged 2 moved as one body. The undoped stacks' and crystalline oxides' values were calculated beforehand in our DFT code, with the same PAW files. A threshold shift is the vacuum step of a blank, which is the same stack with a layer of HfO₂, less this stack's. The learned potential is poor for open 4f shells, so it melted Y in place of Tb, and only the DFT relaxation tells the two apart. There Tb is trivalent, with its 4f electrons held in the core, so their levels are left out of the gap.", "check_against_measurements": "This method missed its check: for six elements, differences between mean shifts were 0.32 V off, where 0.25 was allowed and predicting no change gives 0.44. That supports a large change's direction, and not its size. The other quantities are unchecked. No measured shift was compared for Tb. Measured with Ti alone, in other stacks: about +0.25 V for 1 nm of its oxide (Maeng et al., Applied Physics Letters 96, 082905, 2010).", "limits": "There is no silicon channel, gate metal or fixed charge, and the layer was put at the interface by hand. The potentials have no explicit long-range electrostatics. PET-MAD's energies favour large dipoles more than r²SCAN's do, so it probably exaggerates differences between layers. The slab's free faces can set its gap. The melt's height is fixed by an assumed volume for each oxide, which the added thickness mostly repeats.", "note": "This is one small glass. Its step scatters from glass to glass by 0.6 to 1.2 V, depending on the layer, so only the mean of many is a prediction. A state's shares are as our DFT code divides it among the atoms, and another division would give other shares.", "caution": "Some of these results are doubtful; see the notes after them.", "zero_of_the_shifts": "The blank only adds HfO₂ to HfO₂, which should shift nothing, yet its vacuum step lies 0.26 ± 0.05 V from that of the stack with no layer, for an unknown cause. So the zero of these shifts is unsure by about that much, and those from the blank were mostly more negative than the measured ones. This layer's mean shift is negative from the blank and positive from the stack with no layer, so the calculation doesn't show which way it moves a threshold.", "threshold_shift_of_all_cells_V": {"mean": -0.234, "standard_error": 0.068, "cells": 128, "mean_from_the_stack_with_no_layer": 0.031}, "r2SCAN": {"vacuum_step_hafnia_less_silica_eV": -1.275, "slab_gap_eV": 3.464, "highest_filled_state_shares": {"Si": 0.02, "O": 0.94, "Hf": 0.01, "Ti": 0.01, "Tb": 0.01}, "lowest_empty_state_shares": {"Si": 0.01, "O": 0.19, "Hf": 0.02, "Ti": 0.76, "Tb": 0.02}, "threshold_shift_V": -0.637, "largest_force_left_eV_per_angstrom": 0.115, "dopants": {"Tb": {"effective_coordination_number": 6.06, "oxygen_bond_angstrom": 2.307, "share_of_its_oxygens_on_Si": 0.28, "share_of_its_oxygens_on_Hf": 0.68}, "Ti": {"effective_coordination_number": 4.37, "oxygen_bond_angstrom": 1.867, "share_of_its_oxygens_on_Si": 0.35, "share_of_its_oxygens_on_Hf": 0.47}}, "Si_O_Si_bridges": 43, "oxygens_on_one_Si": 10, "O_O_bonds": 0}, "structure_from_the_learned_potentials": {"cell_angstrom": [10.5, 10.5, 29.0], "elements": "Si Si O O O O Si Si O Si Si Si O O Si O O O O O Si Si Si O Si Si O O Si Si O Si O O O O O Si Si O O O O O O O O O O O Si O Si O O O Si O O O Si O O O O O O O O Si Si O O O O O O O O Hf Hf O Hf Hf O O Hf O O Hf Hf O O O Hf O O O O O O O Hf O O Hf Hf Hf Hf O O Hf Hf O O O Hf Hf O O O O O O Hf O O Hf Hf O O O O Hf O O Hf O O O Hf O Hf O Ti O O O O O O Ti Tb O O O O Tb Tb O Ti O Tb O Ti O", "tags": "0101000101110111110101010110000011101111000110111011010110100001100110101222221122222221122112121212111111122221122122211121221212122111112211111111111111111111111111", "positions_angstrom": [[0.085, 1.847, 6.241], [1.046, 8.153, 9.254], [5.733, 1.923, 8.904], [1.466, 2.734, 11.265], [9.48, 2.924, 5.61], [9.494, 8.159, 6.181], [8.336, 3.964, 6.237], [2.002, 8.486, 11.966], [6.788, 7.422, 5.951], [2.97, 3.391, 11.332], [6.902, 1.625, 9.955], [3.924, 2.542, 14.06], [6.843, 3.628, 5.662], [0.182, 4.799, 12.261], [4.964, 7.737, 11.287], [2.753, 4.92, 11.881], [5.624, 6.277, 11.693], [5.134, 3.401, 14.7], [8.656, 5.58, 6.132], [0.09, 7.983, 14.527], [0.212, 9.227, 6.532], [0.019, 3.463, 11.359], [4.4, 2.756, 8.509], [6.665, 0.107, 15.499], [8.275, 7.118, 6.613], [8.693, 7.352, 9.761], [1.55, 9.017, 10.516], [4.267, 8.167, 5.17], [3.259, 9.254, 5.92], [3.869, 7.798, 8.288], [1.657, 8.867, 5.809], [5.261, 3.991, 5.923], [2.42, 2.901, 14.685], [8.049, 6.146, 10.652], [1.45, 9.618, 12.984], [4.216, 2.88, 5.298], [1.284, 7.086, 12.277], [7.361, 9.588, 11.561], [7.208, 6.019, 12.045], [3.651, 3.298, 9.85], [1.594, 2.156, 5.692], [10.28, 0.24, 6.045], [2.362, 7.375, 8.716], [4.752, 7.879, 9.67], [2.566, 8.081, 18.142], [8.092, 7.309, 8.233], [6.874, 2.773, 11.098], [3.877, 2.637, 12.422], [6.677, 0.208, 10.627], [3.715, 9.208, 7.49], [7.784, 3.022, 12.401], [8.363, 8.725, 10.583], [5.203, 6.975, 5.849], [7.471, 4.577, 12.785], [8.313, 3.641, 7.817], [8.018, 10.205, 12.909], [0.594, 9.541, 14.359], [0.012, 2.103, 7.843], [10.31, 7.17, 9.637], [4.516, 6.73, 7.289], [3.172, 1.799, 5.969], [5.078, 5.465, 5.223], [3.427, 1.845, 7.58], [9.337, 2.643, 12.106], [9.972, 3.69, 9.85], [3.462, 0.288, 5.413], [4.916, 3.97, 7.535], [7.809, 7.024, 13.168], [8.386, 1.57, 9.308], [9.313, 2.744, 8.711], [1.532, 5.572, 12.766], [0.502, 9.185, 8.151], [5.613, 9.415, 19.932], [4.249, 4.218, 22.017], [1.773, 2.463, 23.775], [4.582, 5.968, 23.829], [9.831, 2.461, 23.83], [1.773, 5.966, 23.776], [4.384, 9.455, 16.407], [9.338, 6.093, 17.964], [3.139, 9.465, 22.302], [7.022, 9.467, 23.774], [5.727, 7.714, 23.404], [0.475, 4.21, 23.405], [4.249, 0.716, 22.018], [1.721, 7.716, 21.817], [0.474, 7.712, 23.404], [1.664, 9.591, 15.581], [10.472, 7.892, 17.897], [0.477, 0.711, 23.405], [8.39, 9.464, 22.302], [2.784, 3.994, 18.099], [5.614, 5.749, 19.522], [9.501, 0.713, 22.017], [4.149, 2.439, 18.54], [6.972, 7.712, 21.817], [2.721, 0.668, 18.312], [1.773, 9.463, 23.775], [0.297, 9.473, 19.971], [7.023, 5.967, 23.776], [8.246, 8.672, 15.41], [2.843, 9.441, 20.237], [6.933, 4.14, 19.621], [3.832, 1.992, 16.592], [5.644, 2.493, 19.929], [1.442, 7.658, 19.713], [1.6, 4.287, 19.736], [3.138, 5.968, 22.302], [5.724, 0.714, 23.404], [4.581, 9.464, 23.829], [7.019, 2.463, 23.774], [4.058, 9.448, 18.591], [9.336, 9.463, 18.568], [9.832, 5.962, 23.827], [1.722, 4.215, 21.819], [5.931, 6.05, 16.285], [8.388, 2.461, 22.303], [8.389, 5.962, 22.302], [4.579, 2.468, 23.83], [8.121, 9.427, 20.194], [2.854, 2.46, 20.198], [0.531, 2.919, 16.718], [9.499, 4.21, 22.018], [8.378, 4.211, 18.054], [3.139, 2.467, 22.302], [6.971, 0.714, 21.818], [0.36, 2.619, 19.484], [5.724, 4.216, 23.406], [9.34, 2.279, 17.867], [6.969, 4.216, 21.819], [8.106, 5.99, 20.06], [1.722, 0.717, 21.817], [9.5, 7.713, 22.015], [6.63, 7.566, 19.73], [7.886, 7.816, 18.087], [2.72, 6.016, 20.197], [6.757, 0.71, 19.71], [0.096, 0.53, 17.924], [4.25, 7.716, 22.016], [9.831, 9.462, 23.829], [1.337, 0.791, 19.74], [8.347, 2.217, 16.1], [1.9, 4.351, 16.106], [5.187, 7.686, 18.146], [8.873, 7.25, 14.642], [3.28, 5.908, 16.551], [5.336, 0.681, 18.127], [5.602, 3.921, 17.769], [6.059, 8.718, 11.938], [3.585, 8.149, 12.028], [1.704, 5.56, 14.378], [4.939, 0.611, 15.958], [1.724, 1.155, 16.255], [10.069, 0.268, 14.649], [0.512, 5.605, 16.838], [4.123, 0.922, 14.351], [8.157, 2.41, 20.05], [6.938, 3.985, 15.732], [6.341, 8.25, 16.317], [8.092, 0.566, 18.187], [4.786, 5.748, 17.632], [0.27, 5.831, 19.476], [1.663, 7.458, 16.268], [8.578, 5.959, 15.884], [8.149, 0.673, 14.547], [7.442, 2.199, 13.74]]}, "structure_after_r2SCAN": {"cell_angstrom": [10.5, 10.5, 29.0], "elements": "Si Si O O O O Si Si O Si Si Si O O Si O O O O O Si Si Si O Si Si O O Si Si O Si O O O O O Si Si O O O O O O O O O O O Si O Si O O O Si O O O Si O O O O O O O O Si Si O O O O O O O O Hf Hf O Hf Hf O O Hf O O Hf Hf O O O Hf O O O O O O O Hf O O Hf Hf Hf Hf O O Hf Hf O O O Hf Hf O O O O O O Hf O O Hf Hf O O O O Hf O O Hf O O O Hf O Hf O Ti O O O O O O Ti Tb O O O O Tb Tb O Ti O Tb O Ti O", "tags": "0101000101110111110101010110000011101111000110111011010110100001100110101222221122222221122112121212111111122221122122211121221212122111112211111111111111111111111111", "positions_angstrom": [[0.085, 1.847, 6.241], [1.034, 8.127, 9.236], [5.733, 1.923, 8.904], [1.413, 2.602, 11.205], [9.48, 2.924, 5.61], [9.494, 8.159, 6.181], [8.336, 3.964, 6.237], [2.036, 8.368, 11.921], [6.788, 7.422, 5.951], [2.934, 3.206, 11.284], [6.898, 1.509, 9.908], [3.87, 2.137, 13.93], [6.843, 3.628, 5.662], [0.197, 4.684, 12.268], [4.986, 7.686, 11.246], [2.794, 4.717, 11.865], [5.585, 6.194, 11.626], [5.019, 3.033, 14.599], [8.656, 5.58, 6.132], [0.063, 7.577, 14.308], [0.212, 9.227, 6.532], [-0.006, 3.365, 11.349], [4.4, 2.756, 8.509], [6.659, -0.389, 15.265], [8.275, 7.118, 6.613], [8.72, 7.282, 9.745], [1.527, 8.963, 10.519], [4.267, 8.167, 5.17], [3.259, 9.254, 5.92], [3.869, 7.798, 8.288], [1.657, 8.867, 5.809], [5.261, 3.991, 5.923], [2.35, 2.43, 14.574], [8.053, 6.098, 10.654], [1.418, 9.416, 12.983], [4.216, 2.88, 5.298], [1.422, 6.908, 12.177], [7.391, 9.52, 11.459], [7.156, 5.913, 12.004], [3.621, 3.257, 9.822], [1.594, 2.156, 5.692], [10.28, 0.24, 6.045], [2.362, 7.375, 8.716], [4.768, 7.868, 9.645], [2.548, 7.51, 17.99], [8.092, 7.309, 8.233], [6.816, 2.518, 11.164], [3.802, 2.335, 12.307], [6.689, 0.017, 10.401], [3.715, 9.208, 7.49], [7.765, 2.877, 12.395], [8.458, 8.647, 10.58], [5.203, 6.975, 5.849], [7.433, 4.449, 12.679], [8.313, 3.641, 7.817], [8.031, 10.194, 12.769], [0.519, 9.154, 14.298], [0.012, 2.103, 7.843], [10.331, 7.092, 9.585], [4.516, 6.73, 7.289], [3.172, 1.799, 5.969], [5.078, 5.465, 5.223], [3.427, 1.845, 7.58], [9.323, 2.534, 12.091], [9.938, 3.685, 9.864], [3.462, 0.288, 5.413], [4.916, 3.97, 7.535], [7.651, 6.876, 13.229], [8.393, 1.558, 9.292], [9.313, 2.744, 8.711], [1.594, 5.406, 12.716], [0.502, 9.185, 8.151], [5.538, 8.851, 19.78], [4.173, 3.626, 21.833], [1.697, 1.871, 23.591], [4.506, 5.376, 23.645], [9.756, 1.869, 23.646], [1.697, 5.374, 23.592], [4.353, 8.893, 16.169], [9.272, 5.535, 17.765], [3.063, 8.873, 22.118], [6.946, 8.875, 23.59], [5.651, 7.122, 23.22], [0.399, 3.618, 23.221], [4.173, 0.124, 21.834], [1.646, 7.124, 21.632], [0.398, 7.12, 23.219], [1.57, 9.123, 15.535], [10.461, 7.308, 17.76], [0.402, 0.119, 23.221], [8.314, 8.872, 22.118], [2.623, 3.295, 17.876], [5.565, 5.22, 19.36], [9.426, 0.121, 21.833], [4.109, 1.859, 18.338], [6.896, 7.12, 21.632], [2.686, 0.111, 18.123], [1.697, 8.871, 23.591], [0.234, 8.87, 19.788], [6.947, 5.375, 23.592], [8.404, 8.177, 15.589], [2.779, 8.905, 20.046], [6.858, 3.594, 19.446], [3.84, 1.404, 16.386], [5.6, 1.922, 19.738], [1.382, 7.052, 19.509], [1.541, 3.674, 19.562], [3.062, 5.376, 22.118], [5.648, 0.122, 23.22], [4.505, 8.872, 23.645], [6.944, 1.871, 23.59], [4.015, 8.896, 18.403], [9.289, 8.878, 18.365], [9.756, 5.37, 23.643], [1.646, 3.623, 21.635], [5.877, 5.55, 16.102], [8.312, 1.869, 22.119], [8.313, 5.37, 22.118], [4.503, 1.876, 23.646], [8.058, 8.823, 19.996], [2.822, 1.874, 20.016], [0.391, 2.447, 16.61], [9.423, 3.618, 21.834], [8.294, 3.668, 17.873], [3.063, 1.875, 22.118], [6.896, 0.122, 21.634], [0.3, 2.012, 19.375], [5.648, 3.624, 23.222], [9.289, 1.725, 17.846], [6.893, 3.624, 21.635], [8.043, 5.402, 19.912], [1.646, 0.125, 21.633], [9.424, 7.121, 21.831], [6.598, 7.023, 19.561], [7.856, 7.202, 17.938], [2.658, 5.406, 20.001], [6.69, 0.124, 19.525], [0.046, -0.016, 17.795], [4.174, 7.124, 21.831], [9.756, 8.87, 23.645], [1.306, 0.158, 19.568], [8.294, 1.652, 16.02], [1.809, 3.864, 15.975], [5.184, 7.175, 17.956], [8.878, 6.833, 14.595], [3.22, 5.335, 16.535], [5.294, 0.096, 17.954], [5.525, 3.404, 17.617], [6.119, 8.624, 11.878], [3.632, 8.132, 12.012], [1.812, 5.302, 14.314], [4.898, 0.051, 15.682], [1.647, 0.706, 16.146], [10.02, -0.118, 14.643], [0.417, 5.133, 16.57], [4.15, 0.507, 14.086], [8.114, 1.853, 19.839], [6.898, 3.537, 15.592], [6.327, 7.719, 16.106], [8.04, -0.01, 18.032], [4.775, 5.245, 17.483], [0.224, 5.201, 19.239], [1.661, 6.96, 16.067], [8.5, 5.438, 15.71], [8.149, 0.468, 14.532], [7.467, 2.128, 13.788]]}, "notes_on_the_results": {"known_limit": "Where our DFT code holds a lanthanide's 4f shell in the core, it uses pslibrary's PAW files with an added f projector. That projector was set by agreement with VASP, so a repeat in VASP isn't wholly independent. "}, "run_times": ["melt and quench of 2 cells with the learned potential PET-MAD, 64 runs (166 atoms): 2,041 to 7,983 s each on 4 vCPUs (AMD EPYC, Intel Xeon).", "r²SCAN relaxation in our DFT code, 128 runs (166 atoms): 125 to 1,268 s each on 16 vCPUs (AMD EPYC, Intel Xeon).", "HSE06 single point in our DFT code, 4 runs (166 atoms): 578 to 921 s each on 16 vCPUs (AMD EPYC, Intel Xeon)."]}